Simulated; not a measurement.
{"formula": "La2Fe3Ge5", "space_group": "C2/m", "property": "altermagnetism and spin splitting", "method": {"name": "r²SCAN", "program": "dft", "known_error": "Its classing of a given order agreed with a second analysis for all 137 antiferromagnets in our tests, so it is as sure as the calculated order and structure."}, "notes": ["These values belong to the calculated collinear order, which may well not be the real one, and another order would have others.", "The remaining notes are on the crystal's structure and ground state.", "r²SCAN puts the magnetic metals Cr, Fe and Co too low in energy beside many of their compounds, so one that has been made can seem unstable, most of all where that element is among its competing phases.", "r²SCAN can give a metal moments that are too large, or that the real one lacks, and can choose the wrong order."], "structure": {"cell": {"a": 15.869, "b": 5.896, "c": 9.938, "beta": 128.11}, "sites": [["La", "4i", 0.1327, 0, 0.3969], ["La", "4i", 0.367, 0, 0.1314], ["Fe", "4g", 0, 0.2734, 0], ["Fe", "4i", 0.138, 0, 0.7339], ["Fe", "4i", 0.3617, 0, 0.454], ["Ge", "4h", 0, 0.2468, 0.5], ["Ge", "4i", 0.097, 0, 0.9373], ["Ge", "4i", 0.3978, 0, 0.7298], ["Ge", "8j", 0.2243, 0.2501, 0.2241]], "relaxed_in": "r²SCAN", "starting_structure": "a guess, made by putting other elements into another crystal's structure, and relaxing or resizing it with learned potentials"}, "values": {"is_altermagnet": false, "largest_spin_moment_within_a_sphere_μB": 2.63, "best_other_order_less_best_altermagnet_meV_per_magnetic_atom": -57}, "ground_state": {"method": "r²SCAN", "program": "dft", "energy_above_hull_meV_per_atom": 79, "magnetic_order": "antiferromagnetic"}, "notes_on_the_results": {"notes": ["In the calculated order, spins are parallel out to 3.49 Å, and opposed in all of the Fe3–Fe3 pairs at 3.89 Å and in all of the Fe2–Fe2 pairs at 3.96 Å. An element's sites are numbered as they come in the structure. The real crystal's pattern can be another.", "It isn't an altermagnet, since a translation takes one spin's atoms to the other's, which makes the two spins' bands the same at every k-point. Of the orders that were searched, the best altermagnet lies 57 meV per Fe higher. That compares the best order of each sort on the structure and k-points of the search's rougher runs, and so leaves out what each gains by relaxing.", "The remaining notes are on the crystal's structure and ground state.", "The crystal's relaxation began in space group Ibam with 20 atoms in the primitive cell, and didn't keep that symmetry."]}}